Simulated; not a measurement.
{"formula": "YTiP", "space_group": "Pnma", "property": "Bader charges", "method": {"name": "r²SCAN, with Bader's analysis of the density", "program": "our DFT code", "known_error": "In our tests on over 100 crystals, our DFT code's and VASP's mean charges of an element differed by 0.01 e in the median, and by about 0.3 e at most, in perchlorates, where our DFT code's match a calculation with all the electrons."}, "notes": ["A Bader charge is not an oxidation state: in a salt it's usually smaller, and in an alloy it also counts how the atoms share the space.", "Our own script averages the atoms' charges, and gives any maximum of the density on a bond between two like atoms of a non-metal or metalloid to those atoms.", "Electrons between the atoms, as in an electride, count as an atom's unless the density has a maximum there.", "The remaining notes are on the crystal's structure and ground state.", "A non-collinear magnetic order, of which none was calculated, may be lower.", "r²SCAN can give a metal moments that are too large, or that the real one lacks, and can choose the wrong order."], "caution": "The crystal's structure or ground state is in some doubt; see the notes after the results.", "structure": {"cell": {"a": 7.002, "b": 3.842, "c": 8.483}, "sites": [["Y", "4c", 0.0458, 0.25, 0.1692], ["Ti", "4c", 0.1263, 0.25, 0.5549], ["P", "4c", 0.2604, 0.25, 0.8668]], "relaxed_in": "r²SCAN", "starting_structure": "a calculated one from the Alexandria database"}, "values": {"mean_charges_e": {"Y": 1.48, "Ti": 0.65, "P": -2.13}, "mean_basin_volumes_Å3": {"Y": 15.9, "Ti": 15.3, "P": 25.9}}, "ground_state": {"method": "r²SCAN", "program": "our DFT code", "energy_above_hull_meV_per_atom": 66, "magnetic_order": "antiferromagnetic"}, "notes_on_the_results": {"notes": ["The remaining notes are on the crystal's structure and ground state.", "Another structure of this formula, one from OQMD in space group P4/nmm, lies 46 meV per atom below the crystal.", "In its magnetic order, a distortion strains the crystal by up to 0.5% and shifts atoms by up to 0.02 Å, which is averaged out in the structure that is given.", "The ground state's bands, in r²SCAN, touch or overlap only slightly, and that functional can close a real gap."]}, "run_times": {"this_property": ["Our DFT code, r²SCAN single point with Bader charges (24 atoms, 200 k-points, spin-polarised): 53 s on 16 vCPUs (AMD EPYC)."]}}